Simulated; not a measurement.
{"formula": "Y2Mo3O12", "space_group": "P-42_1m", "property": "point defect", "of": {"defect": "N on O's site", "site": ["O", "4e", 0.3734, 0.8734, 0.6904]}, "method": {"name": "r²SCAN supercell at one k-point, searched from several starting structures in PBEsol, corrected for its size, and set against HSE06's band edges", "program": "VASP 6.6.1, with our DFT code for the band edges and the permittivity, and pydefect 0.10.1 for the correction", "known_error": "Twenty-four acceptors' levels were 0.26 eV from measured ones on average, and mostly too deep; formation energies were 0.5 eV off for Schottky and Frenkel pairs, nearly all in halides, and a like calculation of neutral oxygen vacancies was 0.8 eV off."}, "notes": ["N₂ and O₂ are taken as no richer than at 1000 K and 1 bar, and all else is at 0 K.", "Each charge's spin was chosen at a k-point that splits degenerate levels, and in PBEsol unless another came close there, so a higher one may be the true one. Only the nearest neighbours are listed, so longer bonds may be left out. In such a compound of Mo, HSE06's gap may be too wide as well as too narrow, and the levels' depths err with it. The edges' error also passes into the formation energies of charged states, and of those with a shallow or localised carrier.", "The remaining notes are on the crystal's structure and ground state.", "A real form can lie above another if it is made at high pressure or temperature. DFT can also misrank two forms, as r²SCAN puts rutile above anatase, and hcp Co above bcc.", "In a wide-gap oxide of Ti, V, Nb, Ta, Mo or W, the gap in r²SCAN is typically 0 to 15% below the measured edge of absorption, by our tests."], "caution": "Some of these results are doubtful; see the notes after them.", "values": {"host_band_gap_eV": 5.02, "stable_charges": [1, 0, -1], "transition_levels": [{"charges": "+1/0", "above_valence_band_eV": 0.93, "below_conduction_band_eV": 4.09}, {"charges": "0/-1", "above_valence_band_eV": 2.4, "below_conduction_band_eV": 2.62}], "formation_energy_with_fermi_level_at_valence_band_top_eV": {"+1": 2.58, "0": 3.52, "-1": 5.92}, "formation_energy_with_fermi_level_in_mid_gap_eV": 3.41, "growth_for_these_energies": {"favours_the_defect": "most", "chemical_potentials_from_elements_at_0_K_eV": {"N": -1.03, "O": -2.36}, "in_equilibrium_with": ["N₂ gas at 1000 K and 1 bar", "solid Y₂MoO₆ from the Materials Project", "solid MoO₂ from the Materials Project"]}, "unpaired_electrons": {"+1": 2, "0": 1, "-1": 0}, "capture_of_a_carrier": {"charge_before": 0, "captures": "electron", "zero_phonon_line_eV": 2.62, "relaxation_energy_eV": 0.91, "mean_phonon_energy_meV": 71, "huang_rhys_factor": 12.8, "classical_barrier_to_nonradiative_capture_eV": 0.8, "emission_peak_if_radiative_eV": 1.71, "emission_width_at_300_K_eV": 0.64}}, "structure": {"cell": {"a": 7.366, "c": 10.569}, "sites": [["Y", "4e", 0.1865, 0.6865, 0.2615], ["Mo", "2a", 0, 0, 0], ["Mo", "4e", 0.2069, 0.7069, 0.6444], ["O", "4e", 0.1946, 0.6946, 0.4789], ["O", "4e", 0.3734, 0.8734, 0.6904], ["O", "8f", 0.0045, 0.225, 0.704], ["O", "8f", 0.0407, 0.8095, 0.0967]], "relaxed_in": "r²SCAN", "starting_structure": "a calculated one from the Materials Project"}, "ground_state": {"method": "r²SCAN", "program": "our DFT code", "energy_above_hull_meV_per_atom": 8, "magnetic_order": "none"}, "notes_on_the_results": {"notes": ["Charges from +1 to −1 were calculated, in a supercell of 68 atoms whose images lie 10.4 Å apart. There, at one mean-value k-point, away from Γ, VASP relaxed eleven defect structures with PBEsol, and then, with r²SCAN, the best at each charge that the defect held. A relaxation stops, often at its first step in the second functional, once it is predicted to gain under 4 meV more in the first or 8 meV in the second, and that gain is counted. One that runs out of steps may have up to 50 meV left. The size correction (after Kumagai and Oba) uses a static permittivity of 8.0 to 8.3 by axis. Of three sites it is on the one that is lowest at a charge of −1, by 0.08 and 0.50 eV in PBEsol. Its other charges were started only there, and on another site its levels may differ. Of the four sites that O has, only three were calculated.", "Aligned by the mean electrostatic potential, HSE06's valence-band top lies 0.70 eV below r²SCAN's, and its conduction-band bottom 0.36 eV above r²SCAN's, whose gap is 3.96 eV with the supercell's settings. Unless it is said below, a deep level stays put while those edges move, so its depth changes by that edge's shift.", "At a charge of −1, it has 1 Mo at 1.76 Å and 2 Y at 2.35 Å, where O had 1 Mo at 1.80 Å and 2 Y at 2.40 Å. At a charge of 0, with one unpaired electron and 62% of the atoms' spin on one N, it has 1 Mo at 1.85 Å and 2 Y at 2.43 Å, where O had 1 Mo at 1.80 Å and 2 Y at 2.40 Å. At a charge of +1, with two unpaired electrons and 55% of the atoms' spin on one N, it has 1 Mo at 1.93 Å and 2 Y at 2.55 Å, where O had 1 Mo at 1.80 Å and 2 Y at 2.40 Å.", "At a charge of 0 the defect can capture an electron from the conduction-band bottom, which frees 2.62 eV. The atoms then move, by 2.5 amu^½ Å in mass-weighted distance, and give 0.91 eV to phonons, so the emission peaks at 1.71 eV. Of that relaxation, 0.33 eV is the correction for the cell's size, mostly for the ions' polarisation beyond it. The motion and its forces are only those within the cell. By the forces that set off that motion, the phonons' mean energy is 71 meV, and so the Huang–Rhys factor is 13. That makes the band 0.60 eV wide at half its height in the cold, and 0.64 eV at 300 K. The two states' parabolas cross 0.80 eV up, which is the classical barrier to capture without light. Any error in HSE06's gap passes into these energies. Stiff modes rule the phonons' mean energy, so the Huang–Rhys factor is a lower bound. The electron is taken from its band's edge, though by this method it first traps itself in this crystal, by 0.67 eV, which would lower the zero-phonon line by as much. In our tests in GaN, this method's emission peaks were 0.15 to 0.9 eV too low.", "The remaining notes are on the crystal's structure and ground state.", "The crystal lies 8 meV per atom above another structure of this formula, one built by analogy with a form of Sm₂Mo₃O₁₂, in space group C2/c."]}, "run_times": {"this_property": ["Our DFT code, r²SCAN single point (34 atoms, 3×3×3 k-mesh): 24 s on 4 vCPUs (Intel Xeon).", "Our DFT code, HSE06 single point with band energies (34 atoms, 8 k-points, bands at 1 k-point): 2.3 min on 16 vCPUs (Intel Xeon).", "Our DFT code, r²SCAN single point with band energies (34 atoms, 32 k-points, bands at 4 k-points): 42 s on 4 vCPUs (Intel Xeon).", "Our DFT code, r²SCAN DFPT Γ-point phonons, permittivity and Born charges with their ground state (34 atoms, 3×3×3 k-mesh, further k-points of its own for the field's response): 1.7 min on 16 vCPUs (AMD EPYC).", "pydefect, finite-size charge corrections, 13 runs: 2 s each on 4 vCPUs (Intel Xeon), summing to 26 s.", "Its runs, timed or not, include those on the perfect crystal, and any on an element, but not those behind its hull of competing phases."]}}